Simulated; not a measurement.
{"formula": "SrTiO3", "space_group": "P4mm", "property": "orbital make-up of the electronic states", "method": {"name": "r²SCAN, with Löwdin's projections of the states", "program": "our DFT code", "known_error": "In our tests on 61 crystals, our DFT code and VASP agreed within 0.05 eV on a centre and 1 point on a share nine times in ten, but another choice of orbitals often changes a share by 10 to 60% of itself, and typically moves a centre by 0.1 eV, or by 0.3 for an early metal's d and 0.7 for a metal's p."}, "notes": ["Our DFT code projects the states on free atoms' orbitals, made orthogonal by Löwdin's method, and our own script averages over energy, so counts and shares are approximate.", "A shell's centre is the mean energy of the middle 80% of its filled states, over all its element's atoms, and its marks are the means around their 10% and 90% points. Its count includes its share of the bonds, so a formally empty shell has one too.", "What a shell has below the lowest energy that is counted, as in the 2s bands of N, O and F, is left out, so its count can be short.", "Energies are from the valence-band top, and states are counted down to −12 eV. A shell may have gaps between its marks, so its centre is a mean and needn't be a level. Weight in a distant band can pull a mark far out, and the centre too.", "The shares of the highest filled and the lowest empty state are means over any states that are degenerate with them. Those within 0.3 eV can differ, since a flatter band nearby can outweigh that state.", "The rest of the states lies in shells that aren't named, such as most elements' outer s, or in no orbital, as between the atoms. Most metals' empty p shells aren't projected on, so their neighbours' counts and shares take in part of that weight.", "The empty d shell of Sr is projected on for the shares, and not for the counts.", "The d shell of Sr is wide enough to take in part of the neighbours' states, so its weight in the filled states can be too high.", "The remaining notes are on the crystal's structure and ground state.", "The gap in r²SCAN is typically 20 to 30% too narrow, by our tests."], "structure": {"cell": {"a": 3.904, "c": 3.922}, "sites": [["Sr", "1a", 0, 0, 0], ["Ti", "1b", 0.5, 0.5, 0.4965], ["O", "1b", 0.5, 0.5, 0.0161], ["O", "2c", 0.5, 0, 0.516]], "relaxed_in": "r²SCAN", "starting_structure": "a calculated one from the Open Quantum Materials Database"}, "values": {"filled_shells": {"Ti 3d": {"electrons_per_atom": 2.0, "centre_eV": -3.4, "lower_mark_eV": -4.3, "upper_mark_eV": -1.8}, "O 2p": {"electrons_per_atom": 5.1, "centre_eV": -2.32, "lower_mark_eV": -4.1, "upper_mark_eV": -0.7}}, "shares_within_0.3_eV_of_the_valence_band_top_percent": {"O 2p": 98, "Sr 4d": 2, "the rest": 1}, "shares_within_0.3_eV_of_the_conduction_band_bottom_percent": {"Ti 3d": 93, "O 2p": 4, "Sr 4d": 3}, "shares_of_the_highest_filled_state_percent": {"O 2p": 99, "the rest": 1}, "shares_of_the_lowest_empty_state_percent": {"Ti 3d": 96, "Sr 4d": 4}}, "ground_state": {"method": "r²SCAN", "program": "our DFT code", "energy_above_hull_meV_per_atom": 0, "magnetic_order": "none"}, "run_times": {"this_property": ["Our DFT code, r²SCAN single point with density of states, 2 runs (5 atoms, 7×7×7 k-mesh, 14×14×14 k-mesh for the density of states): 9 to 32 s each on 4 vCPUs.", "Of these, the runs added for the analysis of the shells (methods run: r²SCAN) used 36 vCPU-seconds.", "Of these, the runs added for the analysis of the band edges (methods run: r²SCAN) used 2.1 vCPU-minutes.", "A calculation may also rest on runs that weren't added for it."]}}